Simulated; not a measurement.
{"formula": "S2O5F2", "space_group": "P-42_1c", "property": "spin–orbit splittings at the band edges", "method": {"name": "r²SCAN with spin–orbit coupling", "program": "dft", "known_error": "In our tests on 11 semiconductors with no atom heavier than tellurium, r²SCAN's split-off energies were typically 5% under the measured ones (in Carrier and Wei, arXiv:cond-mat/0403409), while its gaps are usually too narrow, and its spin splittings have had only one test against measurement (Sakano et al., arXiv:1205.3005)."}, "notes": ["The bands, and so the gap, were made self-consistent with spin–orbit coupling, with no atom moved.", "The remaining notes are on the crystal's structure and ground state.", "In a crystal of molecules, the gap in r²SCAN+rVV10 was typically 35 to 45% narrower than by G₀W₀ in our tests."], "structure": {"cell": {"a": 7.412, "c": 9.089}, "sites": [["S", "8e", 0.0789, 0.3247, 0.1373], ["O", "4d", 0, 0.5, 0.2226], ["O", "8e", 0.0268, 0.7105, 0.0115], ["O", "8e", 0.1155, 0.2004, 0.2505], ["F", "8e", 0.0943, 0.2407, 0.585]], "relaxed_in": "r²SCAN+rVV10", "starting_structure": "a measured one from the Crystallography Open Database"}, "values": {"r²SCAN_gap_without_the_coupling_eV": 6.74, "r²SCAN_gap_with_the_coupling_eV": 6.74, "valence_top_at": "Γ", "conduction_bottom_at": "Γ", "valence_spin_splitting_meV": 0, "valence_spin_splitting_coefficient_α_eV_Å": "under 0.05", "conduction_spin_splitting_meV": 0, "conduction_spin_splitting_coefficient_α_eV_Å": "under 0.05"}, "ground_state": {"method": "r²SCAN+rVV10", "program": "dft", "energy_above_hull_meV_per_atom": 0, "magnetic_order": "none"}, "notes_on_the_results": {"notes": ["Without the coupling, neither edge is a threefold level that lies clear of the other bands, so no split-off energy is given.", "Spins at the valence edge: the band's two branches lie within 1 meV of each other. Near Γ they have no splitting that is linear in k, or one with a coefficient under 0.05 eV Å.", "Spins at the conduction edge: the band's two branches lie within 1 meV of each other. Near Γ they have no splitting that is linear in k, or one with a coefficient under 0.05 eV Å."]}, "run_times": {"this_property": ["r²SCAN single point, 2 runs (36 atoms): 20 s (3×3×3 k-mesh) and 36 s (72 k-points) on 4 vCPUs (Intel Xeon 6975P-C).", "r²SCAN single point with band energies, 2 runs (36 atoms, 3×3×3 k-mesh): 34 s (bands at 12 k-points) and 85 s (bands at 29 k-points) on 4 vCPUs (Intel Xeon).", "r²SCAN+SOC single point with band energies (36 atoms, 3×3×3 k-mesh, with a search for the band edges over many further k-points): 4.3 min on 16 vCPUs (Intel Xeon).", "Together these used 81 vCPU-minutes."]}}